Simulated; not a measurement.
{"formula": "Co6OF11", "space_group": "Amm2", "property": "magnetic ground state among collinear orders", "method": {"name": "r²SCAN+U (U = 2.3 eV on Co)", "program": "dft", "known_error": "On oxides and halides with a U in our tests, it told rightly whether a magnet has a net moment or is an antiferromagnet in 158 of 184, missed measured ordered moments by 0.3 μB on average, and gave an order to 10 of 11 that really have none. Its competing phases and elements may have used any of our builds. Put on one zero, their energies agreed within 0.13 meV per atom in nine of ten, but about one magnetic run in fifty ended in another state."}, "notes": ["The moments are spins alone, and a site's is that within a sphere whose radius is about 0.4 of its atom's shortest bond.", "A label such as Co1 counts that element's sites, in the structure's order.", "In our tests on five chlorides and bromides, the gap in r²SCAN with a U was up to 1.5 eV too narrow. We have tested no fluoride, whose gap may be several eV too narrow."], "caution": "Some of these results are doubtful; see the notes after them.", "structure": {"cell": {"a": 3.162, "b": 6.656, "c": 19.608}, "sites": [["Co", "2a", 0, 0, 0], ["Co", "2a", 0, 0, 0.3223], ["Co", "2a", 0, 0, 0.6607], ["Co", "2b", 0.5, 0, 0.151], ["Co", "2b", 0.5, 0, 0.491], ["Co", "2b", 0.5, 0, 0.8297], ["O", "2a", 0, 0, 0.0882], ["F", "2a", 0, 0, 0.2206], ["F", "2a", 0, 0, 0.4255], ["F", "2a", 0, 0, 0.5569], ["F", "2a", 0, 0, 0.764], ["F", "2a", 0, 0, 0.8979], ["F", "4e", 0.5, 0.195, 0.6601], ["F", "4e", 0.5, 0.1944, 0.9885], ["F", "4e", 0.5, 0.1973, 0.3258]], "relaxed_in": "r²SCAN+U (U = 2.3 eV on Co)", "starting_structure": "a calculated one from the Materials Project"}, "values": {"magnetic_order": "ferrimagnetic", "kind_of_order_is_decided_in_this_method": true, "net_moment_μB_per_formula_unit": 1.0, "magnetisation_T": 0.056, "site_moments_μB": {"Co1": 2.76, "Co2": 2.62, "Co3": 2.64, "Co4": -2.5, "Co5": -2.64, "Co6": -2.63, "O": 0.38, "F7": 0.06}, "list_of_orders": [{"order": "the ground state's order (spins opposed in none of the Co1–Co1 pairs at 3.18 Å, all of the Co1–Co4 pairs at 3.38 Å, all of the Co2–Co5 pairs at 3.67 Å, all of the Co3–Co6 pairs at 3.67 Å, all of the Co3–Co5 pairs at 3.69 Å and all of the Co2–Co4 pairs at 3.73 Å)", "energy_meV_per_magnetic_atom": -37}, {"order": "spins opposed in none of the Co1–Co1 pairs at 3.18 Å, all of the Co1–Co4 pairs at 3.38 Å, none of the Co2–Co5 pairs at 3.67 Å, all of the Co3–Co6 pairs at 3.67 Å, all of the Co3–Co5 pairs at 3.69 Å and all of the Co2–Co4 pairs at 3.73 Å", "energy_meV_per_magnetic_atom": -34}, {"order": "spins opposed in none of the Co1–Co1 pairs at 3.18 Å, all of the Co1–Co4 pairs at 3.38 Å, all of the Co2–Co5 pairs at 3.67 Å, none of the Co3–Co6 pairs at 3.67 Å, none of the Co3–Co5 pairs at 3.69 Å and all of the Co2–Co4 pairs at 3.73 Å", "energy_meV_per_magnetic_atom": -33}, {"order": "spins opposed in all of the Co1–Co1 pairs at 3.18 Å, half of the Co1–Co4 pairs at 3.38 Å, half of the Co2–Co5 pairs at 3.67 Å, half of the Co3–Co6 pairs at 3.67 Å, half of the Co3–Co5 pairs at 3.69 Å and half of the Co2–Co4 pairs at 3.73 Å", "energy_meV_per_magnetic_atom": -17.6}, {"order": "parallel spins", "energy_meV_per_magnetic_atom": 0}]}, "ground_state": {"method": "r²SCAN+U", "program": "dft", "energy_above_hull_meV_per_atom": 23}, "notes_on_the_results": {"notes": ["By their coarse meshes of k-points, the list's energies can be several meV off.", "Spins are parallel out to 3.16 Å, and opposed in all of the Co1–Co4 pairs at 3.36 Å and in all of the Co2–Co5 pairs at 3.67 Å.", "This is the lowest state found from 49 collinear starts. The list's distances and energies, per Co, are from rougher runs with fewer k-points, on the structure relaxed from parallel spins. With the two compared states relaxed and with the full k-points, this state lies 41 meV per Co below parallel spins. The list leaves out further states, from −33 up.", "The electrons with a U may settle in several states, and this is the lowest that a search found in this cell."]}}